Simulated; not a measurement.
{"fragment": "Mo((CH3)3CN)2(CH3NCH2)(N(CH3)2)", "formula": "MoC12H29N4", "face": "tetragonal MoSi₂(110)", "about": "Part of a network of reactions for the thermal atomic layer deposition of MoSi2 on itself. The slab was cut from the crystal at rev-vdW-DF2's lattice (a = 3.215, c = 7.867 Å), and is 6.8 Å thick, with its lowest 50% of atoms held and Mo and Si outermost. In rev-vdW-DF2 its surface energy is 8% above that of the lowest face that was tried, (112), at chemical potentials midway between those of the film's equilibria with its two neighbouring solids. In rev-vdW-DF2's tests of this slab with Cl, CO and an adatom, a finer k-mesh than the energies' moved an energy of adsorption by up to 0.005 eV (0.2%), a wider cell (where the site was the same) by 0.007 eV (0.3%), and more held layers by 0.04 eV (2.1%), where the percentages are of those energies' mean size. The film is taken to be this form of the crystal, though it may grow in another, or be amorphous.", "method": "Plane-wave PAW DFT. rev-vdW-DF2 made the structures and vibrations, from starts that learned potentials proposed, and r²SCAN+rVV10, optB88-vdW and RPBE are single points on those structures. optB88-vdW is close kin to rev-vdW-DF2, so their agreement shows little, and RPBE has no dispersion, so it binds large fragments too weakly. A star marks what is adsorbed. Each fragment is alone in its cell on a clean face, where a film that grows is crowded and rough. Energies are electronic, with no zero-point energy unless they say so. The slab is Mo36Si72, with its lowest 54 atoms held, in a cell of 1.61 nm² by 25 Å, with a dipole correction. Its k-mesh is 2×2 shifted for structures and 3×3 shifted for energies, which are extrapolated from a Gaussian smearing of 0.2 eV. Each energy had a search for lower electronic states. rev-vdW-DF2's also tested for a magnet, and the other methods have spin only where it found one. Free molecules and solids were relaxed in rev-vdW-DF2 too, in cells and meshes of their own, and each method has one cutoff for them and the slab. Atoms count as bonded within 1.22 times the sum of their covalent radii plus 0.1 Å, and hollows of different stacking aren't told apart. Wavenumbers are with the slab held still, so by the reduced mass the stretch of a bond to one of its atoms is too low, by up to about half where that atom is much the lighter.", "search": "The learned potential PET-MAD relaxed 112 starts, which were made by docking it at random sites. It then tried 96 changes to the lowest. Another learned potential relaxed 144 more starts. DFT relaxed 4 of the proposed structures.", "known_errors": ["Against 9 binding energies of H, O and small molecules on Ru, Rh and Ir, derived from measurements, the mean absolute error was 0.33 eV (29% of the mean size) in rev-vdW-DF2, 0.49 (43%) in r²SCAN+rVV10, 0.33 (29%) in optB88-vdW and 0.29 (25%) in RPBE. In rev-vdW-DF2, all of them were too strong. RPBE's error is mostly that of NH₃ and two alkanes, which it binds too weakly or not at all. In rev-vdW-DF2, 7 differences between them of over 0.2 eV (0.61 on average) were 25% off, and 100% had the right sign. So rev-vdW-DF2 missed our pass mark (0.2 eV and 25%, with differences under 50% off and 85% right in sign). Trends between faces are barely tested. No measured case had a halogen, a precursor or a large ligand, or was on Mo or a compound.", "In all 26 whole reactions that were checked against tabulated enthalpies (of metal halides, carbonyls and RuO₄), all four methods put the way from the gaseous precursor to the film too far uphill, by a mean 1.6 to 1.9 eV a molecule (47% to 57% of the mean size). Their spread doesn't show this error, and how it's shared among the steps is unknown.", "A random 75 early fragments were searched again, about three times as hard and from another seed. In rev-vdW-DF2 that found a state over 0.1 eV lower (3% of a mean formation energy) in 6 of them, by at most 0.8 eV. The larger ones among them had had about 50 to 65 starts on PET-MAD, where later ones have 112."], "first_starts_that_became_something_else_on_PET-MAD": {"Mo((CH3)3CN)2(N(CH3)2)* + CH3NCH2*": 13, "Mo((CH3)3CN)2(CH3NCH2)* + N(CH3)2*": 10, "Mo((CH3)3CN)(CH3NCH2)(N(CH3)2)* + (CH3)3CN*": 3, "Mo(CH3N(CH3)CH2NCH3)((CH3)3CN)2*": 1, "others": 1}, "formation_energy_eV": {"reaction": "Mo(solid) + 12 CH4(g) + 4 NH3(g) → Mo((CH3)3CN)2(CH3NCH2)(N(CH3)2)* + 15.5 H2(g)", "rev-vdW-DF2": 7.65, "r²SCAN+rVV10": 9.06, "optB88-vdW": 7.23, "RPBE": 13.85, "range": "6.62 eV, 70% of their mean size (1.83 eV without RPBE)", "signs": "agree"}, "in_rev-vdW-DF2": {"bonded": "Mo to 2 Mo and 2 Si; C to 1 Mo; N to 1 Mo (×2); H to 1 Mo", "bonds_to_the_slab_Å": {"Mo1–Si(s)": [2.5, 2.71], "Mo1–Mo(s)": [2.94, 3.21], "C2–Mo(s)": [2.28], "N5–Mo(s)": [2.21], "N23–Mo(s)": [1.96], "H35–Mo(s)": [2.11]}, "own_bonds_Å": {"Mo1–N5": 2.28, "C2–N5": 1.39, "N5–C6": 1.46, "C10–C14": 1.54, "C14–C15": 1.54, "C14–C19": 1.54, "Mo1–N23": 2.11, "C14–N23": 1.5, "C24–C28": 1.54, "C28–C29": 1.54, "C28–C33": 1.54, "Mo1–N37": 1.78, "C28–N37": 1.44, "C38–H40": 1.17, "Mo1–N42": 2.1, "C38–N42": 1.42, "N42–C43": 1.46}, "bader_charge_e": -0.78, "bader_charges_e": {"Mo1": 1.6, "C2": 0.18, "N5": -1.12, "C6": 0.34, "C10": 0.02, "C14": 0.34, "C15": 0.02, "C19": 0.01, "N23": -1.07, "C24": 0.03, "C28": 0.4, "C29": 0.02, "C33": -0.0, "N37": -1.03, "C38": 0.36, "N42": -1.07, "C43": 0.34}, "work_function_eV": {"clean": 4.45, "with_it": 3.69}, "d_band_centre_of_the_bonded_atoms_when_clean_eV": -0.11, "largest_move_of_a_slab_atom_Å": 0.33, "wavenumbers_cm-1": "52 61 73 81 95 103 109 121 136 142 146 159 168 176 185 192 202 212 221 230 238 243 248 262 278 283 289 294 306 314 321 333 338 358 362 369 384 397 409 453 487 495 500 509 514 527 554 585 755 771 786 873 884 892 898 898 914 918 931 947 982 989 1008 1012 1014 1022 1043 1053 1079 1088 1094 1140 1145 1164 1174 1178 1181 1182 1188 1195 1231 1263 1301 1327 1330 1336 1358 1361 1367 1373 1394 1401 1406 1408 1410 1413 1417 1422 1426 1429 1431 1434 1435 1438 1440 1444 1447 1459 1465 2229 2652 2854 2882 2886 2897 2923 2931 2931 2936 2945 2949 2956 2965 2980 2983 2988 3002 3013 3018 3021 3022 3030 3033 3036 3042 3055 3055 3060", "poses_and_their_eV_above_it_on_the_structures_mesh": [["Mo to 2 Mo and 2 Si; C to 1 Mo; N to 1 Mo (×2); H to 1 Mo", 0.0], ["Mo to 2 Mo and 2 Si; C to 1 Mo; H to 1 Mo (×2); N to 1 Mo (×2)", 0.09], ["Mo to 2 Mo and 2 Si; C to 1 Mo; H to 1 Mo; N to 1 Mo (×2); N to 1 Si", 0.24], ["Mo to 2 Mo and 2 Si; N to 1 Mo (×2); H to 1 Mo", 0.27]], "structure_Å": "Mo1 0.00 0.00 2.21; C2 -0.49 -3.14 2.10; H3 -1.00 -4.05 2.44; H4 0.58 -3.12 2.31; N5 -1.18 -1.95 2.30; C6 -2.42 -2.07 3.06; H7 -3.10 -1.24 2.83; H8 -2.94 -3.02 2.81; H9 -2.20 -2.06 4.14; C10 1.58 1.66 4.67; H11 1.94 2.29 5.50; H12 2.03 0.67 4.77; H13 0.49 1.55 4.76; C14 1.97 2.32 3.33; C15 3.51 2.35 3.29; H16 3.88 2.92 4.15; H17 3.95 1.34 3.33; H18 3.88 2.84 2.38; C19 1.48 3.78 3.32; H20 1.98 4.36 2.53; H21 0.40 3.83 3.15; H22 1.71 4.26 4.29; N23 1.39 1.59 2.16; C24 -2.75 0.86 5.06; H25 -3.50 1.46 5.59; H26 -1.86 0.78 5.69; H27 -3.16 -0.14 4.89; C28 -2.38 1.55 3.73; C29 -1.96 3.01 4.02; H30 -2.81 3.55 4.47; H31 -1.69 3.52 3.08; H32 -1.11 3.05 4.71; C33 -3.61 1.59 2.81; H34 -3.94 0.60 2.50; H35 -3.34 2.25 1.93; H36 -4.46 2.11 3.29; N37 -1.29 0.85 3.09; C38 2.84 -1.23 2.85; H39 3.48 -1.49 3.72; H40 3.07 -2.06 2.07; H41 3.21 -0.30 2.41; N42 1.46 -1.16 3.18; C43 1.13 -1.86 4.41; H44 1.67 -1.43 5.28; H45 0.06 -1.80 4.62; H46 1.41 -2.94 4.36; Si(s) 1.25 -0.95 0.00; Si(s) -1.13 0.49 0.03; Mo(s) -1.04 -2.18 0.11; Mo(s) 1.28 1.74 0.21; Mo(s) -3.34 1.76 -0.12"}, "run_times": ["a search for a fragment's poses with the learned potential PET-MAD (154 atoms): 2,252 s on 16 vCPUs (Intel Xeon).", "relaxations with a learned potential, and not DFT (154 atoms): 37 s on one shared H100.", "rev-vdW-DF2 relaxation of a slab, 5 runs (108 to 154 atoms): 53 to 498 s each on 16 vCPUs (AMD EPYC, Intel Xeon).", "rev-vdW-DF2 single point on a slab, with a search for lower electronic states, 3 runs (108 to 154 atoms): 39 to 999 s each on 16 vCPUs (AMD EPYC, Intel Xeon).", "r²SCAN+rVV10 single point on a slab, with a search for lower electronic states, 2 runs (108 to 154 atoms): 371 to 594 s each on 16 vCPUs (Intel Xeon).", "optB88-vdW single point on a slab, with a search for lower electronic states, 2 runs (108 to 154 atoms): 76 to 281 s each on 16 vCPUs (AMD EPYC, Intel Xeon).", "RPBE single point on a slab, with a search for lower electronic states, 2 runs (108 to 154 atoms): 91 to 95 s each on 16 vCPUs (Intel Xeon).", "rev-vdW-DF2 force constants of an adsorbate by finite differences in the DFT code, 8 runs (154 atoms): 866 to 2,310 s each on 16 vCPUs (AMD EPYC, Intel Xeon)."]}